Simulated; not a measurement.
{"formula": "MnV2O6", "space_group": "C2/c", "property": "lattice thermal conductivity", "of": {"temperature_K": 300}, "method": {"name": "the phonons' Boltzmann equation with three-phonon, four-phonon and isotope scattering but none by spins, and wave-like tunnelling between branches, on forces from r²SCAN+U", "program": "The DFT code, phono3py 4.13 and FourPhonon 1.3, with our own scripts for the force constants", "known_error": "In our test of r²SCAN near 300 K on 44 crystals that are bonded in three dimensions, it lay typically 13% above single crystals' measured values and 50% above polycrystals', and one in ten was off by a factor of 2. None of those was a metal or a magnet, or held hydrogen."}, "notes": ["The crystal is taken as perfectly ordered, and any mixing of its elements on one kind of site, as in a solid solution, would usually lower the conductivity, and greatly if their masses differ widely.", "The conductivity is a mean over directions, for the perfect lattice as it is at 0 K, whether or not that survives to this temperature.", "The force constants were fitted to the forces in 78 randomly displaced supercells, with Born charges found by perturbation theory with PBEsol+U, on the crystal as relaxed in that, with a U of 3.9 eV on Mn and 2.4 eV on V.", "The forces are those of the ferromagnetic state that was calculated, at 0 K. Heat that the spins carry is left out, and so is their scattering of phonons. That scattering would lower the lattice's part, above all where the spins are disordered. In our test at 300 K, MnF₂, MnO and MnTe, and NiO and Fe₂O₃ with a U, came out at 0.7 to 1.4 times their measured conductivities, but Cr₂O₃ at 3.4 times.", "The strongest bonds set the cubic forces' share, which says little of a loosely held atom.", "The carriers' medians are weighted by the heat that each mode carries, and that of the free path needn't be the product of the other two. These medians follow whichever modes still carry the heat, so more scattering can raise them.", "Branches are counted from the lowest at each wavevector.", "The phonons' mesh has 350 wavevectors, and a listed mode's share of the heat is that of all its equivalent wavevectors together. The modes nearest Γ also stand for the longer waves that the mesh misses, so their shares, and those of the lowest frequencies, depend on the mesh. The four-phonon rates are sampled at random, so the lifetime and share of a mode that is scattered mostly that way can be far off.", "Tunnelling between branches is in the conductivity, and is left out of the shares of the heat and of the medians.", "An element's sites are numbered in the order in which the structure lists them.", "The heat capacity and the diffusivity too are the vibrations' alone.", "Wavevectors q are in the reciprocal axes of the conventional cell.", "The remaining notes are on the crystal's structure and ground state.", "In our tests on oxides of divalent Mn or Ni, the gap in r²SCAN with a U was mostly too narrow, by up to 1.8 eV.", "r²SCAN+U can choose the wrong magnetic order, or give one to a crystal that really has none."], "structure": {"cell": {"a": 10.136, "b": 9.138, "c": 5.835, "beta": 110.81}, "sites": [["Mn", "4e", 0, 0.0896, 0.25], ["V", "8f", 0.2016, 0.4116, 0.244], ["O", "8f", 0.1206, 0.0765, 0.641], ["O", "8f", 0.1393, 0.4952, 0.9514], ["O", "8f", 0.1487, 0.24, 0.2211]], "relaxed_in": "r²SCAN+U (U = 1.7 eV on Mn and 1 eV on V)", "starting_structure": "a calculated one from the Materials Project"}, "values": {"conductivity_W_per_m_K": 2.7, "conductivity_by_axis_W_per_m_K": {"a": 2.3, "b": 2.3, "c": 3.7}, "principal_conductivities_W_per_m_K": [2.0, 2.3, 3.7], "isotopically_pure_conductivity_W_per_m_K": 2.7, "conductivity_in_100_nm_grains_W_per_m_K": 2.3, "conductivity_by_axis_within_one_100_nm_grain_W_per_m_K": {"a": 1.9, "b": 1.9, "c": 3.3}, "frequency_below_which_heat_is_carried_in_100_nm_grains_cm-1": {"50%": 80, "90%": 576}, "percent_of_heat_by_the_lowest_three_branches_in_100_nm_grains": 48, "lattice_thermal_diffusivity_mm2_per_s": 1.2, "isochoric_heat_capacity_MJ_per_m3_K": 2.18, "heat_carriers": {"median_free_path_nm": 6.2, "median_speed_km_per_s": 2.5, "median_lifetime_ps": 3.1, "percent_of_heat_capacity_that_carries_half_the_heat": 2.3}, "frequency_below_which_heat_is_carried_cm-1": {"50%": 63, "90%": 520}, "percent_of_heat_by_frequency_cm-1": {"0 to 100": 62, "100 to 200": 20, "200 to 300": 6, "300 to 400": 2, "400 to 500": 0, "500 to 600": 2, "600 to 700": 1, "700 to 800": 4, "over 800": 3}, "percent_of_heat_by_branch": {"1": 21, "2": 22, "3": 12, "4": 3, "5": 3, "6": 3, "7 to 54": 36}, "modes_that_carry_the_most_heat": [{"branch": 3, "at": "q = (0, 1/5, 0)", "equivalent_wavevectors": 2, "frequency_cm-1": 34, "speed_km_per_s": 4.4, "lifetime_ps": 18, "percent_of_heat": 2.7}, {"branch": 1, "at": "q = (0, 0, 1/7)", "equivalent_wavevectors": 2, "frequency_cm-1": 23, "speed_km_per_s": 2.7, "lifetime_ps": 42, "percent_of_heat": 2.6}, {"branch": 1, "at": "q = (0, 1/5, 0)", "equivalent_wavevectors": 2, "frequency_cm-1": 18, "speed_km_per_s": 2.2, "lifetime_ps": 61, "percent_of_heat": 2.2}, {"branch": 3, "at": "q = (1/5, 0, 0)", "equivalent_wavevectors": 2, "frequency_cm-1": 35, "speed_km_per_s": 4.9, "lifetime_ps": 13, "percent_of_heat": 2.1}, {"branch": 2, "at": "q = (0, 0, 1/7)", "equivalent_wavevectors": 2, "frequency_cm-1": 24, "speed_km_per_s": 2.7, "lifetime_ps": 33, "percent_of_heat": 2.0}, {"branch": 1, "at": "q = (1/5, 1/5, 0)", "equivalent_wavevectors": 4, "frequency_cm-1": 26, "speed_km_per_s": 2.5, "lifetime_ps": 24, "percent_of_heat": 1.9}, {"branch": 2, "at": "q = (1/5, 0, 0)", "equivalent_wavevectors": 2, "frequency_cm-1": 21, "speed_km_per_s": 2.9, "lifetime_ps": 32, "percent_of_heat": 1.8}, {"branch": 2, "at": "q = (1/5, 1/5, 0)", "equivalent_wavevectors": 4, "frequency_cm-1": 28, "speed_km_per_s": 2.8, "lifetime_ps": 18, "percent_of_heat": 1.8}], "heat_capacity_weighted_anharmonic_linewidth_percent_of_frequency": 3.4, "cubic_forces_at_classical_thermal_displacements_percent_of_harmonic": 16, "four_phonon_percent_of_heat_carrying_phonons_scattering": 26, "tunnelling_percent_of_conductivity": 17}, "ground_state": {"method": "r²SCAN+U", "program": "dft", "energy_above_hull_meV_per_atom": 0, "magnetic_order": "ferromagnetic"}, "notes_on_the_results": {"notes": ["The direction of the lowest principal value lies 3° from the normal to b and c.", "The conductivity would be 37% higher without four-phonon scattering, and unchanged in the relaxation-time approximation.", "Our own correction for the longest sound waves, which phono3py's mesh samples poorly, gives 10% of the conductivity.", "The grains' walls are taken to scatter every phonon. The conductivity in grains includes 0.45 W/(m K) of tunnelling, which was calculated again with the walls' scattering added to the modes' widths. The values by axis within one grain include tunnelling.", "Tunnelling isn't calculated again for the mean values without four-phonon scattering and with one isotope of each element, but is held at 0.45 W/(m K).", "By the fitted force constants, the lowest optical mode at Γ is 68 cm⁻¹, with 54% of its kinetic energy on O (36% on O3 and 17% on O2) and 45% on V; and the lowest mode of the waves that double the cell, at q = (1/2, 1/2, 1/2), is 30 cm⁻¹, with 48% of its kinetic energy on O (26% on O3 and 14% on O2), 26% on V and 25% on Mn. Under 40 cm⁻¹ the fit can be off by tens of cm⁻¹, and can hide a weak instability. A mode can be low because its atoms are heavy, so these shares needn't show which atom is held most loosely.", "A separate calculation of its harmonic spectrum, by frozen waves, found no imaginary mode at its own wavevectors."]}, "run_times": {"this_property": ["Drawing of randomly displaced supercells: 2 s on 4 vCPUs (AMD EPYC).", "r²SCAN+U single point, 82 runs (spin-polarised): from 19 s (54 atoms, 12 k-points) to 64 s (90 atoms, 12 k-points) on 16 vCPUs (AMD EPYC), summing to 49 min.", "PBEsol+U single point (18 atoms, 36 k-points, spin-polarised): 20 s on 4 vCPUs (AMD EPYC).", "PBEsol+U single point (18 atoms, 144 k-points, spin-polarised): 13 s on 16 vCPUs (AMD EPYC).", "PBEsol+U relaxation (18 atoms, 36 k-points, spin-polarised, 6 steps): 11 s on 16 vCPUs (AMD EPYC).", "PBEsol+U single point with band energies, 3 runs (18 atoms, 144 k-points, spin-polarised): from 17 s (bands at 51 k-points) to 21 s (bands at 89 k-points) on 16 vCPUs (AMD EPYC), summing to 57 s.", "PBEsol+U DFPT permittivity and Born charges with their ground state (18 atoms, 60 k-points, further k-points of its own for the field's response, spin-polarised): 44 s on 16 vCPUs (AMD EPYC).", "phono3py and FourPhonon, phonon Boltzmann transport with three-phonon scattering and randomly sampled four-phonon processes, after a fit of force constants to given forces (18 atoms, 350 three-phonon q-points): 4.2 min on 16 vCPUs (AMD EPYC).", "Together these used 15 vCPU-hours."]}}